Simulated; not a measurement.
{"formula": "Cu2ScO4", "space_group": "I4_1/a", "property": "phonon spectrum", "method": {"name": "harmonic phonons by finite displacements in r²SCAN", "program": "The DFT code for the forces and phonopy 4.13 for the interpolation, with our own scripts for the force constants and sums", "known_error": "In our tests of r²SCAN on magnetic insulators, mostly with a U, the highest optical frequency at Γ, without any longitudinal shift, was typically 1% from the measured one and at worst 35% (17 crystals), and the entropy, which lacks the spins' part, up to 22% too low (4)."}, "notes": ["The force constants are from frozen waves at 6 distinct wavevectors, on a superlattice that is at least 10 Å across.", "Its magnetic state has less symmetry than its space group, as has any distortion that comes with it, which can split modes, and where it makes two kinds of one named point, the softer is listed.", "The LO–TO splitting is from Born charges and ε∞ found by perturbation theory with PBEsol+U, on the crystal as relaxed in PBEsol+U, with a U of 7 eV on Cu, so the longitudinal modes and the highest frequency are less sure than the rest.", "The optical frequencies at Γ are without the shift of the longitudinal modes.", "The sums over the modes are given whether or not the crystal survives to each temperature, and leave out anharmonicity, thermal expansion and the spins' part.", "An instability between the calculated wavevectors could be missed, as could a weak one to a uniform strain.", "The Debye temperature is that of a Debye spectrum with the same mean frequency, and can lie far from the usual one, which rests on the sound waves.", "The dispersion's lines are in the reciprocal axes of the conventional cell, and run from Γ up to the wave that doubles the primitive cell. A point with * is interpolated, which is least sure for the lowest branches, and can make a real mode imaginary. At ζ = 0 the longitudinal modes have their shift for that direction. The moments make some equivalent directions unlike. Each line is only one of those, and its indices don't say which.", "Wavevectors q are in the reciprocal axes of the conventional cell.", "The remaining notes are on the crystal's structure and ground state.", "r²SCAN can choose the wrong magnetic order, or give one to a crystal that really has none."], "caution": "The crystal's structure or ground state is in some doubt; see the notes after the results.", "structure": {"origin_choice": 2, "cell": {"a": 5.434, "c": 9.365}, "sites": [["Cu", "8c", 0, 0, 0], ["Sc", "4b", 0, 0.25, 0.625], ["O", "16f", 0.1547, 0.0546, 0.8219]], "relaxed_in": "r²SCAN", "starting_structure": "a calculated one from the Alexandria database"}, "values": {"has_imaginary_modes": false, "highest_frequency_cm-1": 682, "optical_frequencies_at_gamma_cm-1": [157, 173, 185, 186, 191, 208, 216, 221, 228, 245, 249, 264, 271, 296, 298, 303, 329, 340, 349, 365, 386, 417, 432, 460, 465, 481, 500, 510, 517, 526, 530, 550, 553, 563, 604, 623, 633, 640, 680], "highest_longitudinal_frequency_at_gamma_cm-1": 681, "frequencies_at_zone_boundary_cm-1": {"q = (0, 0, 1)": [99, 108, 124, 131, 169, 178, 180, 186, 196, 208, 210, 218, 223, 231, 251, 262, 290, 296, 332, 353, 354, 387, 395, 396, 398, 407, 426, 448, 475, 478, 488, 521, 522, 532, 575, 592, 604, 611, 620, 622, 660, 673], "q = (1/2, 0, 1/2)": [108, 117, 134, 135, 162, 165, 185, 185, 198, 211, 223, 226, 233, 237, 250, 268, 277, 301, 320, 335, 350, 371, 387, 390, 408, 425, 435, 454, 462, 476, 497, 508, 538, 546, 572, 577, 605, 615, 626, 629, 646, 682], "q = (1/2, 1/2, 0)": [131, 131, 142, 142, 167, 167, 179, 179, 194, 194, 207, 207, 237, 237, 272, 272, 287, 287, 334, 334, 351, 351, 389, 389, 415, 415, 427, 427, 466, 466, 523, 523, 552, 552, 571, 571, 596, 596, 633, 633, 658, 658]}, "dispersion_cm-1": {"(ζ, 0, 0)": {"ζ = 0": [0, 0, 0, 157, 173, 185, 186, 191, 209, 216, 221, 228, 245, 249, 264, 272, 296, 303, 322, 329, 340, 349, 373, 409, 417, 432, 460, 465, 481, 500, 517, 526, 527, 530, 550, 553, 563, 623, 628, 633, 658, 680], "ζ = 1/2*": [100, 101, 150, 154, 157, 164, 167, 191, 197, 210, 216, 216, 239, 243, 253, 274, 279, 291, 327, 339, 354, 368, 376, 393, 418, 419, 441, 449, 475, 482, 485, 500, 543, 547, 572, 573, 594, 607, 627, 638, 658, 679], "ζ = 1": [99, 108, 124, 131, 169, 178, 180, 186, 196, 208, 210, 218, 223, 231, 251, 262, 290, 296, 332, 353, 354, 387, 395, 396, 398, 407, 426, 448, 475, 478, 488, 521, 522, 532, 575, 592, 604, 611, 620, 622, 660, 673]}, "(ζ, ζ, 0)": {"ζ = 0": [0, 0, 0, 158, 173, 185, 186, 191, 210, 216, 224, 228, 245, 249, 264, 271, 296, 303, 322, 329, 340, 349, 365, 413, 417, 432, 460, 465, 494, 500, 517, 526, 528, 530, 550, 553, 563, 616, 623, 633, 659, 680], "ζ = 1/4*": [79, 84, 133, 160, 172, 177, 178, 188, 197, 203, 207, 222, 234, 255, 267, 272, 280, 297, 325, 343, 354, 362, 375, 399, 410, 424, 437, 439, 488, 500, 502, 518, 528, 543, 560, 569, 587, 602, 624, 643, 667, 670], "ζ = 1/2": [135, 135, 148, 148, 171, 171, 186, 186, 191, 191, 203, 203, 246, 246, 273, 273, 284, 284, 336, 336, 358, 358, 391, 391, 395, 395, 429, 429, 474, 474, 519, 519, 535, 535, 565, 565, 603, 603, 648, 648, 659, 659]}, "(0, 0, ζ)": {"ζ = 0": [0, 0, 0, 157, 176, 185, 186, 193, 208, 217, 221, 245, 249, 253, 264, 271, 296, 298, 306, 329, 340, 349, 365, 386, 417, 444, 465, 468, 481, 500, 510, 526, 526, 539, 550, 553, 563, 604, 623, 640, 648, 681], "ζ = 1/2*": [54, 64, 137, 150, 173, 174, 187, 188, 192, 199, 212, 232, 236, 239, 243, 283, 292, 297, 324, 331, 345, 369, 376, 400, 414, 424, 428, 465, 489, 492, 499, 512, 519, 541, 564, 571, 577, 616, 635, 637, 648, 670], "ζ = 1": [99, 108, 124, 131, 169, 178, 180, 186, 196, 208, 210, 218, 223, 231, 251, 262, 290, 296, 332, 353, 354, 387, 395, 396, 398, 407, 426, 448, 475, 478, 488, 521, 522, 532, 575, 592, 604, 611, 620, 622, 660, 673]}}, "density_of_states": {"bin_width_cm-1": 40, "percent_of_modes": [0, 1, 3, 7, 11, 9, 7, 5, 7, 7, 7, 6, 6, 6, 6, 7, 5, 0]}, "mean_frequency_cm-1": 368, "mean_frequency_by_element_cm-1": {"Cu": 257, "Sc": 242, "O": 455}, "debye_temperature_of_the_mean_frequency_K": 706, "widest_gap_cm-1": 0, "zero_point_energy_meV_per_atom": 68.4, "vibrational_free_energy_meV_per_atom": {"50 K": 68, "100 K": 67, "200 K": 60, "298 K": 46, "600 K": -33, "1000 K": -194}, "vibrational_entropy_J_per_K_mol_atoms": {"50 K": 0.6, "100 K": 3.3, "200 K": 10.5, "298 K": 17.3, "600 K": 32.2, "1000 K": 44.3}, "isochoric_heat_capacity_J_per_K_mol_atoms": {"50 K": 1.7, "100 K": 6.6, "200 K": 14.6, "298 K": 18.9, "600 K": 23.1, "1000 K": 24.3}, "isochoric_specific_heat_at_298_K_J_per_g_K": 0.561, "mean_on_site_force_constant_N_per_m": {"Cu": 334, "Sc": 169, "O": 214}, "rms_displacement_along_one_axis_at_298_K_Å": {"Cu": 0.064, "Sc": 0.067, "O": 0.073}, "rms_displacement_along_one_axis_at_0_K_Å": {"Cu": 0.037, "Sc": 0.042, "O": 0.053}, "rms_displacement_by_axis_at_298_K_Å": {"Cu": {"c": 0.059, "perpendicular to c": 0.066}, "Sc": {"c": 0.068, "perpendicular to c": 0.067}, "O": {"c": 0.067, "perpendicular to c": 0.076}}}, "ground_state": {"method": "r²SCAN", "program": "dft", "energy_above_hull_meV_per_atom": 5, "magnetic_order": "antiferromagnetic"}, "notes_on_the_results": {"notes": ["The zone's boundary is listed only where a wave doubles the cell. The softest mode there has 48% of its kinetic energy on Cu, 34% on O and 18% on Sc, and moves the atoms mostly perpendicular to c.", "The spectrum has no gap wider than 6 cm⁻¹.", "The forces are those of its calculated antiferromagnetic order at 0 K.", "The remaining notes are on the crystal's structure and ground state.", "In its magnetic order, a distortion strains the crystal by up to 2.2% and shifts atoms by up to 0.04 Å, which is averaged out in the structure that is given.", "Without a U, the gap in r²SCAN of a compound with moments on an open d shell can be several times too narrow."]}, "run_times": {"this_property": ["r²SCAN single point, 110 runs (spin-polarised): from 26 s (14 atoms, 480 k-points) to 3.4 min (28 atoms, 240 k-points) on 16 vCPUs, summing to 2.6 h.", "PBEsol+U single point, 4 runs (14 atoms, spin-polarised): from 5 s (36 k-points, light settings) to 10 s (75 k-points) on 4 vCPUs (AMD EPYC), summing to 31 s.", "PBEsol+U single point, 2 runs (14 atoms, 288 k-points, spin-polarised): 14 to 15 s each on 16 vCPUs (AMD EPYC).", "PBEsol+U search for the lowest filling of the orbitals, 2 runs (14 atoms, 16 k-points, spin-polarised, light settings): 4 to 6 s each on 4 vCPUs (AMD EPYC).", "PBEsol+U relaxation (14 atoms, 128 k-points, spin-polarised, 9 steps): 19 s on 16 vCPUs (AMD EPYC).", "PBEsol+U single point with band energies, 3 runs (14 atoms, 288 k-points, spin-polarised): from 12 s (bands at 60 k-points) to 32 s (bands at 436 k-points) on 16 vCPUs (AMD EPYC), summing to 58 s.", "PBEsol+U DFPT permittivity and Born charges with their ground state (14 atoms, 288 k-points, spin-polarised): 19 min on 32 vCPUs (Intel Xeon).", "phonopy, phonon spectrum and thermal properties from given force constants (14 atoms): 13 s on 4 vCPUs (Intel Xeon).", "phonopy, phonon density of states from given force constants (14 atoms): 3 s on 4 vCPUs (AMD EPYC).", "phonopy, phonon dispersion from given force constants (14 atoms): 2 s on 4 vCPUs (AMD EPYC).", "Together these used 52 vCPU-hours."]}}